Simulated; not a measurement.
{"series": "the step X–H + HF → X–F + H₂ (X is the site's own atom), at the dangling bonds in a stack of SiO₂ on Si(001) (model 3)", "what_changes": "the site", "about": "These values are gathered from the members' own records, and the series may have further members that aren't given here. A pair of members is compared in the methods that have both. The methods disagree on it if two put it in opposite orders, each by more than any stated margin, and it's otherwise too close to tell if one is within that margin. Signs are counted likewise. A percentage is null where the mean size is within the margin. Agreement between methods doesn't show that they're right.", "quantities": [{"quantity": "the barrier from the start, in eV", "methods_and_checks": ["Plane-wave PAW DFT, with waves that fade out about a cutoff of 510 eV and end at 561, the one k-point (¼, ¼, ¼) and 0.01 eV of Gaussian smearing. A learned potential proposed each route, and r²SCAN and HSE06 each relaxed its ends and its elastic band, unless a member's note says otherwise. The other hybrids are single points on HSE06's path, and the other functionals on r²SCAN's. Each member has its own lowest route, so the partner atoms can differ, as well as what the series changes. A route has a start and an end. Each is this route's own local minimum, with the reactants or the products side by side, and their lowest form can lie well under it. A site alone was relaxed once from the clean stack's structure, with no search for lower forms. Against 10 measured activation energies of H₂'s reaction with dangling bonds and of the H's loss, with zero-point terms, HSE06 was 0.35 eV off on average (16% of their size). That missed our marks, but beat predicting no change between like cases. The others' mean misses were: HISS 0.36 eV (17%), r²SCAN 0.39 eV (18%). At the Si and Ge of a channel, its barriers counted from H₂ in the gas were on average 0.33 eV too low (21%), and its energies to free an H atom 0.48 eV too high (18%). Some of the measured barriers count from H₂ dissolved in the oxide, which could move that first error by 0.1 eV (6%) either way. Those are all in Si, SiGe, SiC or SiO₂, and no other material's, passivant's or step's energy was checked. On SiO₂ on Si(001) (model 3): The disorder of so small a cell leaves a built-in field of about 0.5 V/nm in the film, in HSE06, which shifts its levels with depth."], "members": [{"member": "a dangling bond on Si, backed by three O, at H113, 3.6 Å into the amorphous SiO₂ from interface 2, Si(001) under SiO₂", "note": "In HSE06 the path passes a well of at least 0.41 eV, so it is more than one step, and only one of its tops was climbed. In r²SCAN the path passes a well of at least 0.38 eV, so it is more than one step, and only one of its tops was climbed.", "HSE06": 1.74, "HISS": 1.87, "r²SCAN": 1.62, "r²SCAN+rVV10": 1.61, "RPBE": 1.56}, {"member": "a dangling bond on Si, backed by three Si (a centre of the Pb family), at H106, 0.9 Å into the Si from interface 1, Si(001) under SiO₂", "note": "In r²SCAN another route's end, with the products placed otherwise, lies 0.14 eV under this one's, so the barrier from there is that much higher.", "HSE06": 1.63, "HISS": 1.77, "r²SCAN": 1.54, "r²SCAN+rVV10": 1.53, "RPBE": 1.4}, {"member": "a dangling bond on Si, backed by two Si and one O, at H111, 0.7 Å into the Si from interface 2, Si(001) under SiO₂", "note": "In HSE06 and r²SCAN the program warned that an end may lie above its minimum, which would make the barrier from it too low. In r²SCAN the path dips at least 0.05 eV under its end on that side of the top, so the barrier from that dip is higher. In r²SCAN another route's end, with the products placed otherwise, lies 0.63 eV under this one's, so the barrier from there is that much higher.", "HSE06": 1.34, "HISS": 1.44, "r²SCAN": 1.22, "r²SCAN+rVV10": 1.22, "RPBE": 1.19}], "agreement": {"margin": 0.05, "all methods": {"on_each_member's_sign": {"agree": 3, "disagree": 0}, "on_each_pair's_order": {"agree": 3, "disagree": 0}}, "HISS against HSE06": {"on_each_member's_sign": {"agree": 3, "disagree": 0}, "on_each_pair's_order": {"agree": 3, "disagree": 0}, "mean_difference": 0.123, "mean_absolute_difference_as_percent_of_the_mean_size": 7.9, "mean_absolute_difference_in_changes_between_members_as_percent_of_their_mean_size": 10.0}, "r²SCAN against HSE06": {"on_each_member's_sign": {"agree": 3, "disagree": 0}, "on_each_pair's_order": {"agree": 3, "disagree": 0}, "mean_difference": -0.11, "mean_absolute_difference_as_percent_of_the_mean_size": 7.0, "mean_absolute_difference_in_changes_between_members_as_percent_of_their_mean_size": 7.5}, "r²SCAN+rVV10 against HSE06": {"on_each_member's_sign": {"agree": 3, "disagree": 0}, "on_each_pair's_order": {"agree": 3, "disagree": 0}, "mean_difference": -0.117, "mean_absolute_difference_as_percent_of_the_mean_size": 7.4, "mean_absolute_difference_in_changes_between_members_as_percent_of_their_mean_size": 7.5}, "RPBE against HSE06": {"on_each_member's_sign": {"agree": 3, "disagree": 0}, "on_each_pair's_order": {"agree": 3, "disagree": 0}, "mean_difference": -0.187, "mean_absolute_difference_as_percent_of_the_mean_size": 11.9, "mean_absolute_difference_in_changes_between_members_as_percent_of_their_mean_size": 20.0}}}, {"quantity": "the reverse barrier, in eV", "methods_and_checks": ["Plane-wave PAW DFT, with waves that fade out about a cutoff of 510 eV and end at 561, the one k-point (¼, ¼, ¼) and 0.01 eV of Gaussian smearing. A learned potential proposed each route, and r²SCAN and HSE06 each relaxed its ends and its elastic band, unless a member's note says otherwise. The other hybrids are single points on HSE06's path, and the other functionals on r²SCAN's. Each member has its own lowest route, so the partner atoms can differ, as well as what the series changes. A route has a start and an end. Each is this route's own local minimum, with the reactants or the products side by side, and their lowest form can lie well under it. A site alone was relaxed once from the clean stack's structure, with no search for lower forms. Against 10 measured activation energies of H₂'s reaction with dangling bonds and of the H's loss, with zero-point terms, HSE06 was 0.35 eV off on average (16% of their size). That missed our marks, but beat predicting no change between like cases. The others' mean misses were: HISS 0.36 eV (17%), r²SCAN 0.39 eV (18%). At the Si and Ge of a channel, its barriers counted from H₂ in the gas were on average 0.33 eV too low (21%), and its energies to free an H atom 0.48 eV too high (18%). Some of the measured barriers count from H₂ dissolved in the oxide, which could move that first error by 0.1 eV (6%) either way. Those are all in Si, SiGe, SiC or SiO₂, and no other material's, passivant's or step's energy was checked. On SiO₂ on Si(001) (model 3): The disorder of so small a cell leaves a built-in field of about 0.5 V/nm in the film, in HSE06, which shifts its levels with depth."], "members": [{"member": "a dangling bond on Si, backed by three O, at H113, 3.6 Å into the amorphous SiO₂ from interface 2, Si(001) under SiO₂", "note": "In HSE06 the path passes a well of at least 0.41 eV, so it is more than one step, and only one of its tops was climbed. In r²SCAN the path passes a well of at least 0.38 eV, so it is more than one step, and only one of its tops was climbed.", "HSE06": 2.58, "HISS": 2.77, "r²SCAN": 2.57, "r²SCAN+rVV10": 2.56, "RPBE": 2.41}, {"member": "a dangling bond on Si, backed by three Si (a centre of the Pb family), at H106, 0.9 Å into the Si from interface 1, Si(001) under SiO₂", "note": "In r²SCAN another route's end, with the products placed otherwise, lies 0.14 eV under this one's, so the barrier from there is that much higher.", "HSE06": 1.93, "HISS": 2.11, "r²SCAN": 1.95, "r²SCAN+rVV10": 1.95, "RPBE": 1.75}, {"member": "a dangling bond on Si, backed by two Si and one O, at H111, 0.7 Å into the Si from interface 2, Si(001) under SiO₂", "note": "In HSE06 and r²SCAN the program warned that an end may lie above its minimum, which would make the barrier from it too low. In r²SCAN the path dips at least 0.05 eV under its end on that side of the top, so the barrier from that dip is higher. In r²SCAN another route's end, with the products placed otherwise, lies 0.63 eV under this one's, so the barrier from there is that much higher.", "HSE06": 1.49, "HISS": 1.66, "r²SCAN": 1.47, "r²SCAN+rVV10": 1.45, "RPBE": 1.28}], "agreement": {"margin": 0.05, "all methods": {"on_each_member's_sign": {"agree": 3, "disagree": 0}, "on_each_pair's_order": {"agree": 3, "disagree": 0}}, "HISS against HSE06": {"on_each_member's_sign": {"agree": 3, "disagree": 0}, "on_each_pair's_order": {"agree": 3, "disagree": 0}, "mean_difference": 0.18, "mean_absolute_difference_as_percent_of_the_mean_size": 9.0, "mean_absolute_difference_in_changes_between_members_as_percent_of_their_mean_size": 1.8}, "r²SCAN against HSE06": {"on_each_member's_sign": {"agree": 3, "disagree": 0}, "on_each_pair's_order": {"agree": 3, "disagree": 0}, "mean_difference": -0.00333, "mean_absolute_difference_as_percent_of_the_mean_size": 0.8, "mean_absolute_difference_in_changes_between_members_as_percent_of_their_mean_size": 3.7}, "r²SCAN+rVV10 against HSE06": {"on_each_member's_sign": {"agree": 3, "disagree": 0}, "on_each_pair's_order": {"agree": 3, "disagree": 0}, "mean_difference": -0.0133, "mean_absolute_difference_as_percent_of_the_mean_size": 1.3, "mean_absolute_difference_in_changes_between_members_as_percent_of_their_mean_size": 5.5}, "RPBE against HSE06": {"on_each_member's_sign": {"agree": 3, "disagree": 0}, "on_each_pair's_order": {"agree": 3, "disagree": 0}, "mean_difference": -0.187, "mean_absolute_difference_as_percent_of_the_mean_size": 9.3, "mean_absolute_difference_in_changes_between_members_as_percent_of_their_mean_size": 3.7}}}, {"quantity": "the reaction energy, in eV", "methods_and_checks": ["Plane-wave PAW DFT, with waves that fade out about a cutoff of 510 eV and end at 561, the one k-point (¼, ¼, ¼) and 0.01 eV of Gaussian smearing. A learned potential proposed each route, and r²SCAN and HSE06 each relaxed its ends and its elastic band, unless a member's note says otherwise. The other hybrids are single points on HSE06's path, and the other functionals on r²SCAN's. Each member has its own lowest route, so the partner atoms can differ, as well as what the series changes. A route has a start and an end. Each is this route's own local minimum, with the reactants or the products side by side, and their lowest form can lie well under it. A site alone was relaxed once from the clean stack's structure, with no search for lower forms. Against 10 measured activation energies of H₂'s reaction with dangling bonds and of the H's loss, with zero-point terms, HSE06 was 0.35 eV off on average (16% of their size). That missed our marks, but beat predicting no change between like cases. The others' mean misses were: HISS 0.36 eV (17%), r²SCAN 0.39 eV (18%). At the Si and Ge of a channel, its barriers counted from H₂ in the gas were on average 0.33 eV too low (21%), and its energies to free an H atom 0.48 eV too high (18%). Some of the measured barriers count from H₂ dissolved in the oxide, which could move that first error by 0.1 eV (6%) either way. Those are all in Si, SiGe, SiC or SiO₂, and no other material's, passivant's or step's energy was checked. On SiO₂ on Si(001) (model 3): The disorder of so small a cell leaves a built-in field of about 0.5 V/nm in the film, in HSE06, which shifts its levels with depth."], "members": [{"member": "a dangling bond on Si, backed by three O, at H113, 3.6 Å into the amorphous SiO₂ from interface 2, Si(001) under SiO₂", "note": "In HSE06 the path passes a well of at least 0.41 eV, so it is more than one step, and only one of its tops was climbed. In r²SCAN the path passes a well of at least 0.38 eV, so it is more than one step, and only one of its tops was climbed.", "HSE06": -0.84, "HISS": -0.89, "r²SCAN": -0.95, "r²SCAN+rVV10": -0.95, "RPBE": -0.86}, {"member": "a dangling bond on Si, backed by three Si (a centre of the Pb family), at H106, 0.9 Å into the Si from interface 1, Si(001) under SiO₂", "note": "In r²SCAN another route's end, with the products placed otherwise, lies 0.14 eV under this one's, so the barrier from there is that much higher.", "HSE06": -0.3, "HISS": -0.34, "r²SCAN": -0.42, "r²SCAN+rVV10": -0.41, "RPBE": -0.34}, {"member": "a dangling bond on Si, backed by two Si and one O, at H111, 0.7 Å into the Si from interface 2, Si(001) under SiO₂", "note": "In HSE06 and r²SCAN the program warned that an end may lie above its minimum, which would make the barrier from it too low. In r²SCAN the path dips at least 0.05 eV under its end on that side of the top, so the barrier from that dip is higher. In r²SCAN another route's end, with the products placed otherwise, lies 0.63 eV under this one's, so the barrier from there is that much higher.", "HSE06": -0.15, "HISS": -0.22, "r²SCAN": -0.24, "r²SCAN+rVV10": -0.24, "RPBE": -0.09}], "agreement": {"margin": 0.05, "all methods": {"on_each_member's_sign": {"agree": 3, "disagree": 0}, "on_each_pair's_order": {"agree": 3, "disagree": 0}}, "HISS against HSE06": {"on_each_member's_sign": {"agree": 3, "disagree": 0}, "on_each_pair's_order": {"agree": 3, "disagree": 0}, "mean_difference": -0.0533, "mean_absolute_difference_as_percent_of_the_mean_size": 12.4, "mean_absolute_difference_in_changes_between_members_as_percent_of_their_mean_size": 4.3}, "r²SCAN against HSE06": {"on_each_member's_sign": {"agree": 3, "disagree": 0}, "on_each_pair's_order": {"agree": 3, "disagree": 0}, "mean_difference": -0.107, "mean_absolute_difference_as_percent_of_the_mean_size": 24.8, "mean_absolute_difference_in_changes_between_members_as_percent_of_their_mean_size": 4.3}, "r²SCAN+rVV10 against HSE06": {"on_each_member's_sign": {"agree": 3, "disagree": 0}, "on_each_pair's_order": {"agree": 3, "disagree": 0}, "mean_difference": -0.103, "mean_absolute_difference_as_percent_of_the_mean_size": 24.0, "mean_absolute_difference_in_changes_between_members_as_percent_of_their_mean_size": 2.9}, "RPBE against HSE06": {"on_each_member's_sign": {"agree": 3, "disagree": 0}, "on_each_pair's_order": {"agree": 3, "disagree": 0}, "mean_difference": 0.0, "mean_absolute_difference_as_percent_of_the_mean_size": 9.3, "mean_absolute_difference_in_changes_between_members_as_percent_of_their_mean_size": 14.5}}}, {"quantity": "the top's height over the separated reactants, with the site neutral, any molecule in the gas and any carrier at the band edge of Si, in eV", "methods_and_checks": ["Plane-wave PAW DFT, with waves that fade out about a cutoff of 510 eV and end at 561, the one k-point (¼, ¼, ¼) and 0.01 eV of Gaussian smearing. A learned potential proposed each route, and r²SCAN and HSE06 each relaxed its ends and its elastic band, unless a member's note says otherwise. The other hybrids are single points on HSE06's path, and the other functionals on r²SCAN's. Each member has its own lowest route, so the partner atoms can differ, as well as what the series changes. A route has a start and an end. Each is this route's own local minimum, with the reactants or the products side by side, and their lowest form can lie well under it. A site alone was relaxed once from the clean stack's structure, with no search for lower forms. Against 10 measured activation energies of H₂'s reaction with dangling bonds and of the H's loss, with zero-point terms, HSE06 was 0.35 eV off on average (16% of their size). That missed our marks, but beat predicting no change between like cases. The others' mean misses were: HISS 0.36 eV (17%), r²SCAN 0.39 eV (18%). At the Si and Ge of a channel, its barriers counted from H₂ in the gas were on average 0.33 eV too low (21%), and its energies to free an H atom 0.48 eV too high (18%). Some of the measured barriers count from H₂ dissolved in the oxide, which could move that first error by 0.1 eV (6%) either way. Those are all in Si, SiGe, SiC or SiO₂, and no other material's, passivant's or step's energy was checked. On SiO₂ on Si(001) (model 3): The disorder of so small a cell leaves a built-in field of about 0.5 V/nm in the film, in HSE06, which shifts its levels with depth."], "members": [{"member": "a dangling bond on Si, backed by three O, at H113, 3.6 Å into the amorphous SiO₂ from interface 2, Si(001) under SiO₂", "note": "In HSE06 the path passes a well of at least 0.41 eV, so it is more than one step, and only one of its tops was climbed. In r²SCAN the path passes a well of at least 0.38 eV, so it is more than one step, and only one of its tops was climbed.", "HSE06": 1.42, "HISS": 1.51, "r²SCAN": 1.16, "r²SCAN+rVV10": 1.02, "RPBE": 1.52}, {"member": "a dangling bond on Si, backed by three Si (a centre of the Pb family), at H106, 0.9 Å into the Si from interface 1, Si(001) under SiO₂", "note": "In r²SCAN another route's end, with the products placed otherwise, lies 0.14 eV under this one's, so the barrier from there is that much higher.", "HSE06": 1.47, "HISS": 1.57, "r²SCAN": 1.2, "r²SCAN+rVV10": 1.05, "RPBE": 1.56}, {"member": "a dangling bond on Si, backed by two Si and one O, at H111, 0.7 Å into the Si from interface 2, Si(001) under SiO₂", "note": "In HSE06 and r²SCAN the program warned that an end may lie above its minimum, which would make the barrier from it too low. In r²SCAN the path dips at least 0.05 eV under its end on that side of the top, so the barrier from that dip is higher. In r²SCAN another route's end, with the products placed otherwise, lies 0.63 eV under this one's, so the barrier from there is that much higher.", "HSE06": 1.57, "HISS": 1.65, "r²SCAN": 1.22, "r²SCAN+rVV10": 1.05, "RPBE": 1.77}], "agreement": {"margin": 0.05, "all methods": {"on_each_member's_sign": {"agree": 3, "disagree": 0}, "on_each_pair's_order": {"agree": 0, "disagree": 0, "too_close_to_tell": 3}}, "HISS against HSE06": {"on_each_member's_sign": {"agree": 3, "disagree": 0}, "on_each_pair's_order": {"agree": 2, "disagree": 0, "too_close_to_tell": 1}, "mean_difference": 0.09, "mean_absolute_difference_as_percent_of_the_mean_size": 6.1, "mean_absolute_difference_in_changes_between_members_as_percent_of_their_mean_size": 13.3}, "r²SCAN against HSE06": {"on_each_member's_sign": {"agree": 3, "disagree": 0}, "on_each_pair's_order": {"agree": 1, "disagree": 0, "too_close_to_tell": 2}, "mean_difference": -0.293, "mean_absolute_difference_as_percent_of_the_mean_size": 19.7, "mean_absolute_difference_in_changes_between_members_as_percent_of_their_mean_size": 60.0}, "r²SCAN+rVV10 against HSE06": {"on_each_member's_sign": {"agree": 3, "disagree": 0}, "on_each_pair's_order": {"agree": 0, "disagree": 0, "too_close_to_tell": 3}, "mean_difference": -0.447, "mean_absolute_difference_as_percent_of_the_mean_size": 30.0, "mean_absolute_difference_in_changes_between_members_as_percent_of_their_mean_size": 80.0}, "RPBE against HSE06": {"on_each_member's_sign": {"agree": 3, "disagree": 0}, "on_each_pair's_order": {"agree": 2, "disagree": 0, "too_close_to_tell": 1}, "mean_difference": 0.13, "mean_absolute_difference_as_percent_of_the_mean_size": 8.7, "mean_absolute_difference_in_changes_between_members_as_percent_of_their_mean_size": 73.3}}}, {"quantity": "the reaction energy between the separated reactants and products, in eV", "methods_and_checks": ["Plane-wave PAW DFT, with waves that fade out about a cutoff of 510 eV and end at 561, the one k-point (¼, ¼, ¼) and 0.01 eV of Gaussian smearing. A learned potential proposed each route, and r²SCAN and HSE06 each relaxed its ends and its elastic band, unless a member's note says otherwise. The other hybrids are single points on HSE06's path, and the other functionals on r²SCAN's. Each member has its own lowest route, so the partner atoms can differ, as well as what the series changes. A route has a start and an end. Each is this route's own local minimum, with the reactants or the products side by side, and their lowest form can lie well under it. A site alone was relaxed once from the clean stack's structure, with no search for lower forms. Against 10 measured activation energies of H₂'s reaction with dangling bonds and of the H's loss, with zero-point terms, HSE06 was 0.35 eV off on average (16% of their size). That missed our marks, but beat predicting no change between like cases. The others' mean misses were: HISS 0.36 eV (17%), r²SCAN 0.39 eV (18%). At the Si and Ge of a channel, its barriers counted from H₂ in the gas were on average 0.33 eV too low (21%), and its energies to free an H atom 0.48 eV too high (18%). Some of the measured barriers count from H₂ dissolved in the oxide, which could move that first error by 0.1 eV (6%) either way. Those are all in Si, SiGe, SiC or SiO₂, and no other material's, passivant's or step's energy was checked. On SiO₂ on Si(001) (model 3): The disorder of so small a cell leaves a built-in field of about 0.5 V/nm in the film, in HSE06, which shifts its levels with depth."], "members": [{"member": "a dangling bond on Si, backed by three O, at H113, 3.6 Å into the amorphous SiO₂ from interface 2, Si(001) under SiO₂", "note": "In HSE06 the path passes a well of at least 0.41 eV, so it is more than one step, and only one of its tops was climbed. In r²SCAN the path passes a well of at least 0.38 eV, so it is more than one step, and only one of its tops was climbed.", "HSE06": -1.29, "HISS": -1.36, "r²SCAN": -1.48, "r²SCAN+rVV10": -1.52, "RPBE": -1.2}, {"member": "a dangling bond on Si, backed by three Si (a centre of the Pb family), at H106, 0.9 Å into the Si from interface 1, Si(001) under SiO₂", "note": "In r²SCAN another route's end, with the products placed otherwise, lies 0.14 eV under this one's, so the barrier from there is that much higher.", "HSE06": -0.76, "HISS": -0.79, "r²SCAN": -0.97, "r²SCAN+rVV10": -1.01, "RPBE": -0.76}, {"member": "a dangling bond on Si, backed by two Si and one O, at H111, 0.7 Å into the Si from interface 2, Si(001) under SiO₂", "note": "In HSE06 and r²SCAN the program warned that an end may lie above its minimum, which would make the barrier from it too low. In r²SCAN the path dips at least 0.05 eV under its end on that side of the top, so the barrier from that dip is higher. In r²SCAN another route's end, with the products placed otherwise, lies 0.63 eV under this one's, so the barrier from there is that much higher.", "HSE06": -0.89, "HISS": -0.92, "r²SCAN": -1.14, "r²SCAN+rVV10": -1.2, "RPBE": -0.8}], "agreement": {"margin": 0.05, "all methods": {"on_each_member's_sign": {"agree": 3, "disagree": 0}, "on_each_pair's_order": {"agree": 2, "disagree": 0, "too_close_to_tell": 1}}, "HISS against HSE06": {"on_each_member's_sign": {"agree": 3, "disagree": 0}, "on_each_pair's_order": {"agree": 3, "disagree": 0}, "mean_difference": -0.0433, "mean_absolute_difference_as_percent_of_the_mean_size": 4.4, "mean_absolute_difference_in_changes_between_members_as_percent_of_their_mean_size": 7.5}, "r²SCAN against HSE06": {"on_each_member's_sign": {"agree": 3, "disagree": 0}, "on_each_pair's_order": {"agree": 3, "disagree": 0}, "mean_difference": -0.217, "mean_absolute_difference_as_percent_of_the_mean_size": 22.1, "mean_absolute_difference_in_changes_between_members_as_percent_of_their_mean_size": 11.3}, "r²SCAN+rVV10 against HSE06": {"on_each_member's_sign": {"agree": 3, "disagree": 0}, "on_each_pair's_order": {"agree": 3, "disagree": 0}, "mean_difference": -0.263, "mean_absolute_difference_as_percent_of_the_mean_size": 26.9, "mean_absolute_difference_in_changes_between_members_as_percent_of_their_mean_size": 15.1}, "RPBE against HSE06": {"on_each_member's_sign": {"agree": 3, "disagree": 0}, "on_each_pair's_order": {"agree": 2, "disagree": 0, "too_close_to_tell": 1}, "mean_difference": 0.06, "mean_absolute_difference_as_percent_of_the_mean_size": 6.1, "mean_absolute_difference_in_changes_between_members_as_percent_of_their_mean_size": 17.0}}}]}